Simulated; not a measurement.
{"formula": "CaNpZrO6", "space_group": "P-31c", "property": "effective masses", "method": {"name": "r²SCAN without spin–orbit coupling or phonons, as the bare bands' conductivity masses, averaged over each edge's carriers at 300 K", "program": "The DFT code and BoltzTraP2 26.3.1"}, "notes": ["A carrier's mass is the harmonic mean over directions.", "The distance to the next band is the least at one k-point, among the states within 0.1 eV of the edge.", "A density-of-states mass is that of one band with both spins which would hold as many carriers.", "The moments are held in their order, which a real crystal may have lost at 300 K. Another order, even of nearly the same energy, can halve or double a heavy mass.", "Values are capped at 50 mₑ. A heavier mass is only rough, and the interpolation's noise can make it far too light.", "In reality an actinide's 5f bands are much changed by spin–orbit coupling and by correlation, which are left out, so the figures for any edge that is made of them are only a rough guide.", "The remaining notes are on the crystal's structure and ground state.", "A partly filled 5f shell has several states in r²SCAN, and a calculation can end in one that is up to 0.1 eV per atom above the lowest, with another gap and another ranking of the magnetic orders.", "The ground state's moments on neptunium are the spins alone, without the orbital moments that spin–orbit coupling brings. The real moments on neptunium, and their order, may be quite different, or they may vanish.", "r²SCAN puts the filled 5f levels of neptunium too high and the empty ones too low, so the real gap may be much wider than r²SCAN's, as it was by 1.5 to 2 eV in our tests of three dioxides.", "With spin–orbit coupling a gap in r²SCAN is usually too narrow, so it needn't be nearer the real one than the gap without.", "r²SCAN can choose the wrong magnetic order, or give one to a crystal that really has none."], "caution": "Some of these results are doubtful; see the notes after them.", "values": {"electron_mass_mₑ": 28, "electron_masses_by_direction_mₑ": {"in the ab plane": 21, "along c": "over 50"}, "electron_density_of_states_mass_mₑ": 20, "effective_density_of_conduction_states_at_300_K_per_cm3": 2.2e+21, "conduction_bottom_at": "M", "distance_to_the_next_conduction_band_of_its_spin_eV": 0.0, "distance_to_the_conduction_bottom_of_the_other_spin_eV": 0.06, "hole_mass_mₑ": "over 50", "hole_masses_by_direction_mₑ": {"in the ab plane": "over 50", "along c": 49}, "hole_density_of_states_mass_mₑ": 29, "effective_density_of_valence_states_at_300_K_per_cm3": 3.9e+21, "valence_top_at": "M", "distance_to_the_next_valence_band_of_its_spin_eV": 0.0, "distance_to_the_valence_top_of_the_other_spin_eV": 0.79}, "structure": {"cell": {"a": 5.596, "c": 9.612}, "sites": [["Ca", "2b", 0, 0, 0], ["Np", "2c", "1/3", "2/3", 0.25], ["Zr", "2d", "2/3", "1/3", 0.25], ["O", "12i", 0.0055, 0.364, 0.1392]], "relaxed_in": "r²SCAN", "starting_structure": "a calculated one from the Alexandria database"}, "ground_state": {"method": "r²SCAN", "program": "dft", "energy_above_hull_meV_per_atom": 85, "magnetic_order": "ferromagnetic", "kind_of_order_is_decided_in_this_method": false}, "notes_on_the_results": {"notes": ["Electrons, whose edge lies at M: 20.9 mₑ in the ab plane and 80 along c, with a harmonic mean of 27.7. Their density-of-states mass, that of one band with both spins which would hold as many carriers as all their valleys do, is 19.5 mₑ. At the edge's own wavevector, the next band of its spin lies 0.06 eV higher. Among the states within 0.1 eV of the edge, that vertical distance falls to zero. The other spin's edge lies about 0.06 eV higher.", "Holes, whose edge lies at M: 150 mₑ in the ab plane and 49.0 along c, with a harmonic mean of 89. Their density-of-states mass, that of one band with both spins which would hold as many carriers as all their valleys do, is 29.1 mₑ. At the edge's own wavevector, the next band of its spin lies 0.02 eV lower. Among the states within 0.1 eV of the edge, that vertical distance falls to zero. The other spin's edge lies about 0.79 eV lower.", "HSE06 puts the valence top at Γ, so the holes' masses may differ from these.", "The gap of these bands, 2.10 eV, is well under HSE06's, 3.85, so their edges may be other states than the real ones, or have other shapes.", "The interpolation failed our checks on a uniform k-mesh of 320 points, so these masses are from one of 600, with any finer points near the band edges.", "The remaining notes are on the crystal's structure and ground state.", "The magnetic order is undecided, since the lowest states are too close to rank with confidence."], "on_the_method": {"known_error": "We have no test on magnets or on bands as narrow as its electrons' and holes', whose masses depend strongly on the functional, and whose real carriers often hop as small polarons."}}, "run_times": {"this_property": ["r²SCAN single point with band energies, 11 runs (18 atoms, 196 k-points, spin-polarised): from 9 s (bands at 1 k-point) to 4.2 min (bands at 320 k-points) on 16 vCPUs, summing to 11 min.", "BoltzTraP2, band interpolation and Boltzmann transport, 2 runs (18 atoms, 19 bands): 7 s (46 irreducible k-points) and 14 s (483 irreducible k-points) on 4 vCPUs (AMD EPYC).", "Together these used 3.1 vCPU-hours."]}}